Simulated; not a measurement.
{"formula": "Ag2MgAsSe4", "space_group": "I-4", "property": "orbital make-up of the electronic states", "method": {"name": "r²SCAN+rVV10, with Löwdin's projections of the states", "program": "our DFT code", "known_error": "In our tests on 61 crystals, our DFT code and VASP agreed within 0.05 eV on a centre and 1 point on a share nine times in ten, but another choice of orbitals often changes a share by 10 to 60% of itself, and typically moves a centre by 0.1 eV, or by 0.3 for an early metal's d and 0.7 for a metal's p."}, "notes": ["Our DFT code projects the states on free atoms' orbitals, made orthogonal by Löwdin's method, and our own script averages over energy, so counts and shares are approximate.", "A shell's centre is the mean energy of the middle 80% of its filled states, over all its element's atoms, and its marks are the means around their 10% and 90% points. Its count includes its share of the bonds, so a formally empty shell has one too.", "Energies are from the Fermi level, and states are counted down to −12 eV, or −17 for As 4s, As 4p and Se 4p. A shell may have gaps between its marks, so its centre is a mean and needn't be a level. Weight in a distant band can pull a mark far out, and the centre too.", "Densities of states are of both spins, and are converged to about 5%, except beside narrow peaks and in dips. Those at the Fermi level are averaged over about 0.1 eV, so beside a steep edge they take in its tail.", "The rest of the states lies in shells that aren't named, such as most elements' outer s, or in no orbital, as between the atoms. Most metals' empty p shells aren't projected on, so their neighbours' counts and shares take in part of that weight.", "These states are calculated without spin–orbit coupling, which would split Se 4p."], "structure": {"cell": {"a": 6.063, "c": 11.404}, "sites": [["Ag", "2a", 0, 0, 0], ["Ag", "2c", 0, 0.5, 0.25], ["Mg", "2b", 0, 0, 0.5], ["As", "2d", 0, 0.5, 0.75], ["Se", "8g", 0.2359, 0.2573, 0.6278]], "relaxed_in": "r²SCAN+rVV10", "starting_structure": "a calculated one from the Alexandria database"}, "values": {"filled_shells": {"Ag 4d": {"electrons_per_atom": 9.8, "centre_eV": -3.9, "lower_mark_eV": -4.9, "upper_mark_eV": -2.0}, "As 4s": {"electrons_per_atom": 1.8, "centre_eV": -11.75, "lower_mark_eV": -15.0, "upper_mark_eV": -3.7}, "As 4p": {"electrons_per_atom": 2.7, "centre_eV": null, "lower_mark_eV": null, "upper_mark_eV": -2.9}, "Se 4p": {"electrons_per_atom": 4.8, "centre_eV": -3.3, "lower_mark_eV": -5.5, "upper_mark_eV": -1.1}}, "states_at_the_fermi_level_per_eV_per_atom": 0.55, "mean_states_per_eV_per_atom_in_ranges_from_the_fermi_level": {"−1.5 to 0 eV": 0.43, "−0.3 to 0 eV": 0.38, "0 to 0.3 eV": 0.42, "0 to 1.5 eV": 0.095}, "shares_at_the_fermi_level_percent": {"Se 4p": 70, "As 4s": 15, "Ag 4d": 8, "As 4p": 1, "the rest": 6}, "states_at_the_fermi_level_per_eV_per_atom_of_its_element": {"Ag 4d": 0.17, "As 4s": 0.67, "As 4p": 0.047, "Se 4p": 0.77}}, "ground_state": {"method": "r²SCAN+rVV10", "program": "our DFT code", "energy_above_hull_meV_per_atom": 130, "magnetic_order": "none"}, "notes_on_the_results": {"notes": ["Part of As 4p lies far down, among the s bands, which pull its lower mark down to −12.6 eV, and can pull its centre too, which comes out at −5.59 eV, so neither is given as a value.", "Within 1.5 eV of the Fermi level the density of states, per eV and atom and averaged over about 0.1 eV, is highest (0.89) at −1.00 eV. It stays above half of that from −2.48 to −0.83 eV, which reaches beyond those 1.5 eV. Unaveraged, it is under 0.002, as in a gap or a very light band, from about +0.28 to +1.13 eV."]}, "run_times": {"this_property": ["Our DFT code, r²SCAN+rVV10 single point with density of states (8 atoms, 7×7×7 k-mesh, 12×12×12 k-mesh for the density of states): 41 s on 16 vCPUs (AMD EPYC)."]}}